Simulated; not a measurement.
{"formula": "Sr4Pt3Cu", "space_group": "Pmm2", "property": "Bader charges", "method": {"name": "r²SCAN, with Bader's analysis of the density", "program": "our DFT code", "known_error": "In our tests on over 100 crystals, our DFT code's and VASP's mean charges of an element differed by 0.01 e in the median, and by about 0.3 e at most, in perchlorates, where our DFT code's match a calculation with all the electrons."}, "notes": ["Sites are numbered by element in the order of the structure's list, and are given only where an element's atoms differ by 0.05 e or more.", "A Bader charge is not an oxidation state: in a salt it's usually smaller, and in an alloy it also counts how the atoms share the space.", "Our own script averages the atoms' charges, and gives any maximum of the density on a bond between two like atoms of a non-metal or metalloid to those atoms.", "Electrons between the atoms, as in an electride, count as an atom's unless the density has a maximum there.", "The values leave out spin–orbit coupling."], "values": {"mean_charges_e": {"Sr": 1.33, "Pt": -1.52, "Cu": -0.77}, "charges_of_unlike_sites_e": {"Pt1": -1.47, "Pt2": -1.45, "Pt3": -1.62}, "mean_basin_volumes_Å3": {"Sr": 20.4, "Pt": 34.9, "Cu": 27.6}}, "structure": {"cell": {"a": 4.283, "b": 4.439, "c": 11.25}, "sites": [["Sr", "1a", 0, 0, 0], ["Sr", "1b", 0, 0.5, 0.2889], ["Sr", "1c", 0.5, 0, 0.5022], ["Sr", "1d", 0.5, 0.5, 0.7744], ["Pt", "1a", 0, 0, 0.7183], ["Pt", "1b", 0, 0.5, 0.5662], ["Pt", "1c", 0.5, 0, 0.2006], ["Cu", "1d", 0.5, 0.5, 0.0886]], "relaxed_in": "r²SCAN", "starting_structure": "a calculated one from the Alexandria database"}, "ground_state": {"method": "r²SCAN", "program": "our DFT code", "energy_above_hull_meV_per_atom": 16, "magnetic_order": "none"}, "run_times": {"this_property": ["Our DFT code, r²SCAN single point with Bader charges (8 atoms, 384 k-points): 50 s on 4 vCPUs (AMD EPYC)."]}}